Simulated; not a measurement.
{"step": "AlI3* → AlI2* + I*", "covered_by": "I*, 8 in the cell, or 5.7 a nm²", "face": "Al₃Ta(110)", "about": "Part of a network of reactions for the thermal atomic layer deposition of Al3Ta on itself. The slab was cut from the crystal at rev-vdW-DF2's lattice (a = 3.846, c = 8.550 Å), and is 8.1 Å thick, with its lowest 57% of atoms held and Al outermost. In rev-vdW-DF2 it had the lowest surface energy of 23 endings of 9 low-index faces that aren't polar, each in its smallest cell, at chemical potentials midway between those of the film's equilibria with its two neighbouring solids. In rev-vdW-DF2's tests of this slab with Cl, CO and an adatom, a finer k-mesh than the energies' moved an energy of adsorption by up to 0.01 eV (0.7%), a wider cell (where the site was the same) by 0.01 eV (0.6%), and more held layers by 0.04 eV (2.3%), where the percentages are of those energies' mean size.", "method": "Plane-wave PAW DFT in our DFT code. rev-vdW-DF2 made the structures and vibrations, from starts that learned potentials proposed, and r²SCAN+rVV10, optB88-vdW and RPBE are single points on those structures. optB88-vdW is close kin to rev-vdW-DF2, so their agreement shows little. RPBE has no dispersion, so it binds large fragments too weakly, to the slab and to each other. A star marks what is adsorbed. Energies are electronic, with no zero-point energy unless they say so. PET-MAD ran with D3 dispersion. The slab is Al66Ta18, with its lowest 48 atoms held, in a cell of 1.40 nm² by 30 Å, with a dipole correction. Its k-mesh is 2×2 shifted for structures and 3×3 for energies, which are extrapolated from a Gaussian smearing of 0.2 eV. Each energy had a search for lower electronic states. rev-vdW-DF2's also tested for a magnet, and the other methods have spin only where it found one. In a bond or a structure the slab's atoms are marked (s) and the layer's (l), and z is from the slab's highest atom under the layer alone. Atoms count as bonded within 1.22 times the sum of their covalent radii plus 0.1 Å, and hollows of different stacking aren't told apart. Wavenumbers are with the slab held still, so by the reduced mass the stretch of a bond to one of its atoms is too low, by up to about half where that atom is much the lighter. The layer is held still too, so the stretch of a heavy atom's bond to one of its light atoms can be several times too low. The layer's copies are spectators, and whatever the equation names is added to them. Every structure has that same count, which stay whole on the slab but are arranged anew, and its energy is taken against the layer alone, as its own search arranged it, which needn't be the lowest way. What is added can squeeze the spectators into the rest of a small cell, which can cost more than on a wide face at this coverage. Only a metal atom that is added, bare or in a complex, may bond to spectators, and not if one of its ligands is their like. Any other bond to one counts as another species, and so as another step. Whether such a layer would form, or last at a process's temperature, isn't tested here. Each reactant and product is at its lowest found, in a cell of its own with the whole layer. But AlI3* was sought by landing the free molecule, so a lower form may lie behind a barrier. A path may pass through such a form, and the values still count from the given one.", "the_layer_alone_in_rev-vdW-DF2": {"copies_by_their_bonds": {"I to 2 Al": 4, "I to 2 Al and 1 Ta": 2, "I to 1 Al": 2}}, "search": "The learned potential PET-MAD began 36 scans and 80 guesses with the bonds half made, tried tops in 64 further arrangements of the spectators, and refined the lowest.", "known_errors": ["Against 15 barriers of small molecules on Ru, Rh, Ir and NiAl, derived from measurements (three are those of functionals that match molecular beams, one of them RPBE), the mean absolute error was 0.41 eV (46% of the mean size) in rev-vdW-DF2, 0.50 (55%) in r²SCAN+rVV10, 0.35 (39%) in optB88-vdW and 0.16 (18%) in RPBE. On average rev-vdW-DF2 put the 7 from the gas 0.56 eV (77%) too low, the 5 splittings on the surface 0.29 eV (31%) too low and the 3 recombinations 0.28 eV (22%) too high. In rev-vdW-DF2, 29 differences between them of over 0.2 eV (0.87 on average) were 58% off, and 86% had the right sign. So rev-vdW-DF2 missed our pass mark (0.2 eV and 25%, with differences under 50% off and 85% right in sign). RPBE met it. Trends between faces are barely tested. No measured case had a halogen, a precursor or a large ligand, or was on Mo or a silicide.", "In all 26 whole reactions that were checked against tabulated enthalpies (of metal halides, carbonyls and RuO₄), all four methods put the way from the gaseous precursor to the film too far uphill, by a mean 1.6 to 1.9 eV a molecule (47% to 57% of the mean size). Their spread doesn't show this error, and how it's shared among the steps is unknown.", "That check is of clean faces. Among spectators only two values were checked, water's binding among O on Ru and CO's barrier to burning among O on Rh (with 0.44 of a layer, against the measured 0.5), and the mean absolute error was 0.18 eV (20% of the mean size) in rev-vdW-DF2, 0.33 (37%) in r²SCAN+rVV10, 0.18 (21%) in optB88-vdW and 0.27 (30%) in RPBE. These are too few for a pass.", "A lower arrangement may exist. A fragment that is no step's reactant has seldom had such a start.", "Of 161 random states and tops on covered faces, a search twice as long from another seed found one lower by over 0.1 eV for 29 (18%), by 1.12 eV at most, and only a higher one for 25. It found one for 1 of the 2 that had none.", "In 14 random cases with no spin in the narrower cells, VASP's r²SCAN+rVV10 gave the saddles' heights over their two ends within 0.008 eV of this program's on average (1.0% of their mean size), and 0.04 eV at worst."], "outcome": "Its barrier is unknown, which doesn't show that the step is slow. At the top that was found, a spectator had reacted or been pushed off, or an atom of the slab had left its site. That may mean that the layer leaves it no room or reacts with it, or only that the search failed.", "doubts": ["Some of these results are doubtful; see the notes after them."], "notes_on_the_results": {"doubts": ["In rev-vdW-DF2 4 of 5 starts of AlI3* didn't stay as they were. The lowest of those bonded to a spectator, or changed or pushed off one, 1.13 eV below the given state, which may be short-lived."]}, "run_times": ["a search for a fragment's layers with the learned potential PET-MAD (102 atoms): 1,970 s on 16 vCPUs (AMD EPYC).", "anneals by molecular dynamics, and relaxations with a learned potential, and not DFT (92 atoms): 148 s on one shared H100.", "relaxations with a learned potential, and not DFT (92 atoms): 1 s on one shared H100.", "rev-vdW-DF2 relaxation of a slab in our DFT code, 4 runs (92 atoms): 88 to 158 s each on 16 vCPUs (AMD EPYC).", "rev-vdW-DF2 single point on a slab in our DFT code, with a search for lower electronic states, 3 runs (92 to 96 atoms): 21 to 402 s each on 16 vCPUs (AMD EPYC, Intel Xeon).", "a search for a fragment's poses with the learned potential PET-MAD (88 atoms): 657 s on 16 vCPUs (AMD EPYC).", "a search for a step's saddles with the learned potential PET-MAD, 2 runs (88 to 96 atoms): 985 to 1,237 s each on 16 vCPUs (AMD EPYC, Intel Xeon).", "a search for a fragment's poses among spectators with the learned potential PET-MAD (96 atoms): 627 s on 16 vCPUs (Intel Xeon).", "rev-vdW-DF2 search for a saddle and its ends in our DFT code, with the learned potential PET-MAD choosing the steps (96 atoms): 236 s on 16 vCPUs (AMD EPYC).", "r²SCAN+rVV10 single point on a slab in our DFT code, with a search for lower electronic states, 2 runs (92 to 96 atoms): 101 to 203 s each on 16 vCPUs (AMD EPYC).", "optB88-vdW single point on a slab in our DFT code, with a search for lower electronic states, 2 runs (92 to 96 atoms): 39 to 91 s each on 16 vCPUs (AMD EPYC).", "RPBE single point on a slab in our DFT code, with a search for lower electronic states, 2 runs (92 to 96 atoms): 40 to 73 s each on 16 vCPUs (AMD EPYC).", "rev-vdW-DF2 force constants of an adsorbate by finite differences in our DFT code (96 atoms): 356 s on 16 vCPUs (AMD EPYC)."]}